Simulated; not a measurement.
{"formula": "Cs2CO3", "space_group": "Pnma", "property": "Seebeck coefficient against doping and temperature", "of": {"carriers": "electrons"}, "method": {"name": "Boltzmann equation at a constant relaxation time, on r²SCAN's bands with spin–orbit coupling", "program": "The DFT code and BoltzTraP2 26.3.1", "known_error": "In our only tests with gaps over 1 eV in r²SCAN, on three oxides and TiCoSb, whose gaps reach 2.2 eV, it fell short of all 14 measured coefficients, typically by a third. Our checks add no k-points between the lines that a note describes, so a value can occasionally be off by several times what they show, above all where many bands cross near an edge, as in a supercell."}, "notes": ["Each mass is that of one parabolic band with as many electrons and the same conductivity or Seebeck coefficient.", "The values without an axis are for grains of all orientations side by side.", "While one sign of carrier conducts, the coefficient depends on how the relaxation time changes with energy, and not on its length. The second set of values has scattering in proportion to the density of states, which in doped crystals missed measurements by more, nearly always falling short, and sometimes had the wrong sign.", "The highest power factor is sought among the dopings of 10¹⁷ to 10²¹ per cm³ that give the coefficient the carriers' own sign, and leave the Fermi level within 0.5 eV of the gap.", "Doping only moves the Fermi level in the static crystal's bands, which is crude at 10²¹ per cm³. Phonon drag and polarons are left out, and whether the crystal can be so doped or so heated isn't calculated.", "The remaining notes are on the crystal's structure and ground state.", "The gap in r²SCAN is typically 20 to 30% too narrow, by our tests."], "caution": "Some of these results are doubtful; see the notes after them.", "structure": {"cell": {"a": 8.045, "b": 6.225, "c": 10.48}, "sites": [["Cs", "4c", 0.0167, 0.25, 0.2172], ["Cs", "4c", 0.1707, 0.25, 0.5846], ["C", "4c", 0.269, 0.25, 0.9182], ["O", "4c", 0.3109, 0.25, 0.0377], ["O", "8d", 0.2496, 0.5698, 0.3586]], "relaxed_in": "r²SCAN", "starting_structure": "a calculated one from the Materials Cloud three-dimensional crystals database, as copied in the data set Massive Atomic Diversity"}, "values": {"net_doping_per_cm3": [1e+18, 1e+19, 1e+20, 1e+21], "seebeck_coefficient_microvolt_per_K": {"300 K": [-423, -231, -79, null], "600 K": [-514, -318, -140, null], "900 K": [-568, -371, -184, null]}, "seebeck_coefficient_with_scattering_by_density_of_states_microvolt_per_K": {"300 K": [-377, -188, -51, null], "600 K": [-465, -270, -99, null], "900 K": [-516, -319, -136, null]}, "seebeck_coefficient_by_axis_microvolt_per_K": {"a": {"300 K": [-424, -232, -80, null], "600 K": [-516, -320, -142, null], "900 K": [-571, -374, -187, null]}, "b": {"300 K": [-423, -231, -79, null], "600 K": [-514, -318, -140, null], "900 K": [-569, -372, -186, null]}, "c": {"300 K": [-422, -230, -77, null], "600 K": [-511, -315, -136, null], "900 K": [-563, -366, -178, null]}}, "conductivity_over_relaxation_time_1e18_per_ohm_m_s": {"300 K": [0.048, 0.48, 4.6, null], "600 K": [0.046, 0.46, 4.5, null], "900 K": [0.044, 0.44, 4.3, null]}, "conductivity_over_relaxation_time_by_axis_1e18_per_ohm_m_s": {"a": {"300 K": [0.057, 0.56, 5.5, null], "600 K": [0.055, 0.55, 5.4, null], "900 K": [0.054, 0.53, 5.2, null]}, "b": {"300 K": [0.045, 0.45, 4.3, null], "600 K": [0.043, 0.43, 4.2, null], "900 K": [0.042, 0.42, 4.1, null]}, "c": {"300 K": [0.042, 0.42, 3.9, null], "600 K": [0.04, 0.4, 3.8, null], "900 K": [0.038, 0.38, 3.6, null]}}, "fermi_level_above_the_conduction_band_bottom_eV": {"300 K": [-0.06, 0.0, 0.13, null], "600 K": [-0.18, -0.06, 0.11, null], "900 K": [-0.32, -0.14, 0.08, null]}, "conductivity_mass_in_electron_masses": {"300 K": [0.59, 0.59, 0.62, null], "600 K": [0.61, 0.61, 0.63, null], "900 K": [0.64, 0.64, 0.66, null]}, "seebeck_mass_in_electron_masses": {"300 K": [0.58, 0.58, 0.59, null], "600 K": [0.59, 0.59, 0.59, null], "900 K": [0.59, 0.59, 0.6, null]}, "highest_power_factor_over_relaxation_time_1e10_W_per_m_K2_s": {"300 K": 3.2, "600 K": 8.7, "900 K": 15}, "doping_at_that_power_factor_per_cm3": {"300 K": 4e+19, "600 K": 1e+20, "900 K": 2e+20}, "seebeck_coefficient_at_that_power_factor_microvolt_per_K": {"300 K": -130, "600 K": -135, "900 K": -139}, "gap_of_these_bands_eV": 3.69}, "ground_state": {"method": "r²SCAN", "program": "dft", "energy_above_hull_meV_per_atom": 0, "magnetic_order": "none"}, "notes_on_the_results": {"notes": ["The bands have a gap of 3.69 eV, against a gap of 3.69 eV without spin–orbit coupling.", "Within 0.3 eV of their bottom, the conduction bands have minima at Γ (one valley).", "The sums count the calculated bands' states within 1.2 eV of the band edges, with BoltzTraP2's limit on the Fermi function's argument (fd._FD_XMAX) set to 60. For the second set, our script finds the mean squared velocity at each energy in bins of 0.005 meV, on up to eight randomly shifted k-meshes.", "BoltzTraP2 interpolated the bands from 191 k-points that symmetry leaves distinct, and misses further points near the edges by about 1 meV. The crystal's lattice planes lie up to 10.5 Å apart, so each k-point near a band edge was put on a line of 12 across the zone, at right angles to those planes. As a check, the sums were repeated with lines of half as many, and with a Fourier series that is smoother from one line to the next, each time with other random shifts. That changes the given tables of Seebeck coefficients and conductivities by 4% or less, with a coefficient's size taken as at least 86 μV/K and at most 500.", "A null Seebeck coefficient at one doping is where the Fermi level would lie over 0.5 eV beyond the gap, which wasn't calculated."]}, "run_times": {"this_property": ["r²SCAN+SOC single point with band energies, 3 runs (24 atoms, 24 k-points): from 49 s (bands at 20 k-points) to 64 s (bands at 51 k-points) on 16 vCPUs (Intel Xeon), summing to 2.9 min.", "r²SCAN+SOC single point with band energies (24 atoms, 24 k-points, bands at 123 k-points): 3.3 min on 16 vCPUs (Intel Xeon).", "BoltzTraP2, band interpolation and Boltzmann transport, 3 runs (24 atoms, 7 bands): from 8 s to 10 s (both of those: 191 irreducible k-points) on 4 vCPUs (AMD EPYC), summing to 27 s.", "BoltzTraP2, band interpolation and search for valleys (24 atoms, 7 bands, 74 irreducible k-points): 2 s on 4 vCPUs (AMD EPYC).", "Together these used 1.7 vCPU-hours."]}}